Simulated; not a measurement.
{"formula": "MgNiGa6", "space_group": "R-3m", "property": "optical response and colour of a metal", "method": {"name": "r²SCAN", "program": "dft", "known_error": "In our tests on 21 metals, its reflectance near 633 nm missed the measured one by 4 percentage points in the median, but by 19 to 28 in copper, TiN and AuAl₂, and in an earlier test by 38 in VN."}, "notes": ["The spectrum is that of independent particles, without local fields or spin–orbit coupling. The free electrons' damping isn't calculated, but taken as 0.1 eV. The transitions between bands are smeared by 0.1 eV, and their lifetimes, which would smooth peaks and dips, are left out.", "A reflectance is a flat surface's at normal incidence, and the colour is that of its mirror reflection in daylight. They and ε are means over polarisations. The film is free-standing and has that mean ε, and the sunlight is AM1.5G. The sphere is far smaller than the wavelength, and a value for a range is a mean over photon energy. The dip is the lowest clear local minimum from 390 to 750 nm, and its place is only rough.", "The lowest plasmon is taken as the first energy at which ε₁ rises through zero with an ε₂ under 2, or under 5 if that zero is sharp. The strongest peak of energy loss can lie far higher. Over 8 eV ε₁ often grazes zero, so the plasmon can be many eV wide, and another zero could have counted. Its energy hasn't been tested against measurement."], "values": {"unscreened_plasma_energy_of_free_electrons_eV": 5.68, "polarisation_of_plasmon_and_onset": "none, as they are those of the mean ε", "lowest_plasmon_eV": 13.82, "interband_onset_eV": null, "reflectance_percent": {"450 nm": 71, "550 nm": 73, "633 nm": 65, "650 nm": 66}, "permittivity_at_633_nm": {"ε1": -9.4, "ε2": 28}, "dip_in_reflectance": {"wavelength_nm": 630, "reflectance_percent": 65}, "interband_ε2": {"0.5 eV": 97, "0.75 eV": 117, "1 eV": 102, "1.25 eV": 54, "1.5 eV": 34, "2 eV": 29, "3 eV": 17, "5 eV": 4.2}, "plasmonic_quality_−ε1/ε2_at_633_nm": 0.34, "colour_CIELAB": {"L*": 87, "a*": -4, "b*": 0, "C*": 4}, "sunlight_absorbed_by_an_opaque_piece_percent": 25, "daylight_through_a_10_nm_film_percent": 12, "width_of_hyperbolic_range_eV": 0.0, "absorption_of_a_small_sphere_in_water_um2_per_um3": {"400 to 700 nm": 8.8, "700 to 1350 nm": 2.4}, "mean_interband_ε2_from_800_to_2500_nm": 83}, "structure": {"cell": {"a": 8.452, "c": 6.883}, "sites": [["Mg", "3a", 0, 0, 0], ["Ni", "3b", 0, 0, 0.5], ["Ga", "18h", 0.1409, 0.8591, 0.6544]], "relaxed_in": "r²SCAN", "starting_structure": "a calculated one from the Alexandria database"}, "ground_state": {"method": "r²SCAN", "program": "dft", "energy_above_hull_meV_per_atom": 128, "magnetic_order": "none"}, "notes_on_the_results": {"notes": ["The free electrons' plasma energy is 5.68 eV (5.7 across c and 5.6 along c). With the transitions between bands, the lowest plasmon lies at 13.82 eV, where the mean ε₁ rises through zero and ε₂, with the free electrons' part, is 0.28.", "Up to 8 eV, the mean ε₂ of the transitions between bands has a local peak of 121 at 0.8 eV. It is already over 1 at 0.3 eV, the lowest energy that is looked at, so no onset is given. A clear window, in which it stays under 1 just above the plasmon, is looked for only where the plasmon lies under 5 eV.", "At 633 nm, by axis, ε is −3.0 + 26i across c and −22 + 31i along c. Depending on the polarisation, it reflects 60% across c and 75% along c, a contrast of 15 points.", "Between 0.5 and 5 eV, a small sphere of it in water absorbs with its most prominent peak at 1.91 eV, where its cross-section for each volume is 7.3 μm² per μm³ and ε is −5.5 + 24i for the polarisation that absorbs most. By 5 eV that cross-section has risen further, to 69. The sphere's plasmon needs ε₁ near −3.5 and a small ε₂.", "From 0.52 eV to 0.88 eV, ε₁ is negative for one polarisation and positive for another. But to count as hyperbolic it has to be larger in size than ε₂ in both, and no such range is 0.05 eV wide. Within that stretch it comes nearest at 0.60 eV, where ε is −28 + 131i across c and 26 + 104i along c."]}, "run_times": {"this_property": ["r²SCAN single point with independent-particle optics (8 atoms, 448 k-points, 112-point k-mesh for the optics, 103 bands, k·p interpolation between the k-points): 63 s on 4 vCPUs (AMD EPYC)."]}}